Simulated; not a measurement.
{"series": "Core levels of the products of the adsorption of N2O on the bare (110) faces of zinc-blende semiconductors", "what_changes": "the compound", "about": "These values are gathered from the members' own records, and the series may have further members that aren't given here. A pair of members is compared in the methods that have both. The methods disagree on it if two put it in opposite orders, each by more than any stated margin, and it's otherwise too close to tell if one is within that margin. Signs are counted likewise. A percentage is null where the mean size is within the margin. Agreement between methods doesn't show that they're right.", "quantities": [{"quantity": "O 1s binding energy from the clean face's vacuum level, in eV", "methods_and_checks": ["Plane-wave PAW DFT in VASP 6.6.1, as the difference of total energies with and without a core hole, corrected on a surface for the hole's periodic images. Each functional takes the same structure, which r²SCAN+rVV10 in our DFT code relaxed, mostly from a learned potential's proposal. Each element's binding energies are tied to one measured line, so the functionals' agreement on their size shows little, and it's their changes between members that test them. The runs have a frozen core, and on our test molecules r²SCAN's 2p shifts of Al, Si, P and S were on average 6 to 7% larger than all-electron PySCF's, by up to 0.6 eV, and some metals' were off by as large a share or more. A small shift whose initial- and final-state parts nearly cancel can be off by a larger one. A member with unlike atoms of an element gives the sort that its note names. Unless the quantity names an element, that atom can be of another element from one member to the next, as the one that binds comes first. Outside metals each face has its own zero, its vacuum level, so a change of binding energy between faces includes that of their potentials, and spectra wouldn't show it as it stands. Members can differ in their site and coverage, and their own records have the known errors."], "members": [{"member": "bare GaAs(110)", "note": "1s of O, bonded to 3 Ga of the surface; its sort is unchecked against measurements", "r²SCAN": 535.09, "HSE06": 535.01, "PBEsol": 535.17}, {"member": "bare InP(110)", "note": "1s of O, bonded to P of the surface; its sort is unchecked against measurements", "r²SCAN": 534.07, "HSE06": 533.87, "PBEsol": 534.22}], "agreement": {"margin": 0.1, "all methods": {"on_each_member's_sign": {"agree": 2, "disagree": 0}, "on_each_pair's_order": {"agree": 1, "disagree": 0}}, "HSE06 against r²SCAN": {"on_each_member's_sign": {"agree": 2, "disagree": 0}, "on_each_pair's_order": {"agree": 1, "disagree": 0}, "mean_difference": -0.14, "mean_absolute_difference_as_percent_of_the_mean_size": 0.0, "mean_absolute_difference_in_changes_between_members_as_percent_of_their_mean_size": 11.8}, "PBEsol against r²SCAN": {"on_each_member's_sign": {"agree": 2, "disagree": 0}, "on_each_pair's_order": {"agree": 1, "disagree": 0}, "mean_difference": 0.115, "mean_absolute_difference_as_percent_of_the_mean_size": 0.0, "mean_absolute_difference_in_changes_between_members_as_percent_of_their_mean_size": 6.9}}}, {"quantity": "shift from free N2O's O bonded to N, in eV", "methods_and_checks": ["Plane-wave PAW DFT in VASP 6.6.1, as the difference of total energies with and without a core hole, corrected on a surface for the hole's periodic images. Each functional takes the same structure, which r²SCAN+rVV10 in our DFT code relaxed, mostly from a learned potential's proposal. Each element's binding energies are tied to one measured line, so the functionals' agreement on their size shows little, and it's their changes between members that test them. The runs have a frozen core, and on our test molecules r²SCAN's 2p shifts of Al, Si, P and S were on average 6 to 7% larger than all-electron PySCF's, by up to 0.6 eV, and some metals' were off by as large a share or more. A small shift whose initial- and final-state parts nearly cancel can be off by a larger one. A member with unlike atoms of an element gives the sort that its note names. Unless the quantity names an element, that atom can be of another element from one member to the next, as the one that binds comes first. Outside metals each face has its own zero, its vacuum level, so a change of binding energy between faces includes that of their potentials, and spectra wouldn't show it as it stands. Members can differ in their site and coverage, and their own records have the known errors."], "members": [{"member": "bare GaAs(110)", "note": "1s of O, bonded to 3 Ga of the surface; counted from free N2O's O bonded to N; its sort is unchecked against measurements", "r²SCAN": -6.72, "HSE06": -6.67, "PBEsol": -6.65}, {"member": "bare InP(110)", "note": "1s of O, bonded to P of the surface; counted from free N2O's O bonded to N; its sort is unchecked against measurements", "r²SCAN": -7.73, "HSE06": -7.81, "PBEsol": -7.6}], "agreement": {"margin": 0.1, "all methods": {"on_each_member's_sign": {"agree": 2, "disagree": 0}, "on_each_pair's_order": {"agree": 1, "disagree": 0}}, "HSE06 against r²SCAN": {"on_each_member's_sign": {"agree": 2, "disagree": 0}, "on_each_pair's_order": {"agree": 1, "disagree": 0}, "mean_difference": -0.015, "mean_absolute_difference_as_percent_of_the_mean_size": 0.9, "mean_absolute_difference_in_changes_between_members_as_percent_of_their_mean_size": 12.9}, "PBEsol against r²SCAN": {"on_each_member's_sign": {"agree": 2, "disagree": 0}, "on_each_pair's_order": {"agree": 1, "disagree": 0}, "mean_difference": 0.1, "mean_absolute_difference_as_percent_of_the_mean_size": 1.4, "mean_absolute_difference_in_changes_between_members_as_percent_of_their_mean_size": 5.9}}}, {"quantity": "N 1s binding energy from the clean face's vacuum level, in eV", "methods_and_checks": ["Plane-wave PAW DFT in VASP 6.6.1, as the difference of total energies with and without a core hole, corrected on a surface for the hole's periodic images. Each functional takes the same structure, which r²SCAN+rVV10 in our DFT code relaxed, mostly from a learned potential's proposal. Each element's binding energies are tied to one measured line, so the functionals' agreement on their size shows little, and it's their changes between members that test them. The runs have a frozen core, and on our test molecules r²SCAN's 2p shifts of Al, Si, P and S were on average 6 to 7% larger than all-electron PySCF's, by up to 0.6 eV, and some metals' were off by as large a share or more. A small shift whose initial- and final-state parts nearly cancel can be off by a larger one. A member with unlike atoms of an element gives the sort that its note names. Unless the quantity names an element, that atom can be of another element from one member to the next, as the one that binds comes first. Outside metals each face has its own zero, its vacuum level, so a change of binding energy between faces includes that of their potentials, and spectra wouldn't show it as it stands. Members can differ in their site and coverage, and their own records have the known errors."], "members": [{"member": "bare GaAs(110)", "note": "1s of N in N2 (which has no bond to the surface), bonded to N; its own record has a doubt; its sort is unchecked against measurements. Its energy was slow to settle, probably as electrons drifted into a level that the hole pulls down, so every functional's value may include some or all of that transfer.", "r²SCAN": 406.2, "HSE06": 406.72, "PBEsol": 405.99}, {"member": "bare InP(110)", "note": "1s of N in N2 (which has no bond to the surface), bonded to N; its own record has a doubt; its sort is unchecked against measurements. Its energy was slow to settle, probably as electrons drifted into a level that the hole pulls down, so every functional's value may include some or all of that transfer.", "r²SCAN": 406.11, "HSE06": 406.61, "PBEsol": 405.88}], "agreement": {"margin": 0.1, "all methods": {"on_each_member's_sign": {"agree": 2, "disagree": 0}, "on_each_pair's_order": {"agree": 0, "disagree": 0, "too_close_to_tell": 1}}, "HSE06 against r²SCAN": {"on_each_member's_sign": {"agree": 2, "disagree": 0}, "on_each_pair's_order": {"agree": 0, "disagree": 0, "too_close_to_tell": 1}, "mean_difference": 0.51, "mean_absolute_difference_as_percent_of_the_mean_size": 0.1, "mean_absolute_difference_in_changes_between_members_as_percent_of_their_mean_size": null}, "PBEsol against r²SCAN": {"on_each_member's_sign": {"agree": 2, "disagree": 0}, "on_each_pair's_order": {"agree": 0, "disagree": 0, "too_close_to_tell": 1}, "mean_difference": -0.22, "mean_absolute_difference_as_percent_of_the_mean_size": 0.1, "mean_absolute_difference_in_changes_between_members_as_percent_of_their_mean_size": null}}}, {"quantity": "shift from free N2O's N bonded to N, in eV", "methods_and_checks": ["Plane-wave PAW DFT in VASP 6.6.1, as the difference of total energies with and without a core hole, corrected on a surface for the hole's periodic images. Each functional takes the same structure, which r²SCAN+rVV10 in our DFT code relaxed, mostly from a learned potential's proposal. Each element's binding energies are tied to one measured line, so the functionals' agreement on their size shows little, and it's their changes between members that test them. The runs have a frozen core, and on our test molecules r²SCAN's 2p shifts of Al, Si, P and S were on average 6 to 7% larger than all-electron PySCF's, by up to 0.6 eV, and some metals' were off by as large a share or more. A small shift whose initial- and final-state parts nearly cancel can be off by a larger one. A member with unlike atoms of an element gives the sort that its note names. Unless the quantity names an element, that atom can be of another element from one member to the next, as the one that binds comes first. Outside metals each face has its own zero, its vacuum level, so a change of binding energy between faces includes that of their potentials, and spectra wouldn't show it as it stands. Members can differ in their site and coverage, and their own records have the known errors."], "members": [{"member": "bare GaAs(110)", "note": "1s of N in N2 (which has no bond to the surface), bonded to N; counted from free N2O's N bonded to N; its own record has a doubt; its sort is unchecked against measurements. Its energy was slow to settle, probably as electrons drifted into a level that the hole pulls down, so every functional's value may include some or all of that transfer.", "r²SCAN": -2.32, "HSE06": -2.01, "PBEsol": -2.48}, {"member": "bare InP(110)", "note": "1s of N in N2 (which has no bond to the surface), bonded to N; counted from free N2O's N bonded to N; its own record has a doubt; its sort is unchecked against measurements. Its energy was slow to settle, probably as electrons drifted into a level that the hole pulls down, so every functional's value may include some or all of that transfer.", "r²SCAN": -2.4, "HSE06": -2.12, "PBEsol": -2.59}], "agreement": {"margin": 0.1, "all methods": {"on_each_member's_sign": {"agree": 2, "disagree": 0}, "on_each_pair's_order": {"agree": 0, "disagree": 0, "too_close_to_tell": 1}}, "HSE06 against r²SCAN": {"on_each_member's_sign": {"agree": 2, "disagree": 0}, "on_each_pair's_order": {"agree": 0, "disagree": 0, "too_close_to_tell": 1}, "mean_difference": 0.295, "mean_absolute_difference_as_percent_of_the_mean_size": 12.5, "mean_absolute_difference_in_changes_between_members_as_percent_of_their_mean_size": null}, "PBEsol against r²SCAN": {"on_each_member's_sign": {"agree": 2, "disagree": 0}, "on_each_pair's_order": {"agree": 0, "disagree": 0, "too_close_to_tell": 1}, "mean_difference": -0.175, "mean_absolute_difference_as_percent_of_the_mean_size": 7.4, "mean_absolute_difference_in_changes_between_members_as_percent_of_their_mean_size": null}}}, {"quantity": "shift from the substrate's own line, of a surface atom that the species has changed, in eV", "methods_and_checks": ["Plane-wave PAW DFT in VASP 6.6.1, as the difference of total energies with and without a core hole, corrected on a surface for the hole's periodic images. Each functional takes the same structure, which r²SCAN+rVV10 in our DFT code relaxed, mostly from a learned potential's proposal. Each element's binding energies are tied to one measured line, so the functionals' agreement on their size shows little, and it's their changes between members that test them. The runs have a frozen core, and on our test molecules r²SCAN's 2p shifts of Al, Si, P and S were on average 6 to 7% larger than all-electron PySCF's, by up to 0.6 eV, and some metals' were off by as large a share or more. A small shift whose initial- and final-state parts nearly cancel can be off by a larger one. A member with unlike atoms of an element gives the sort that its note names. Unless the quantity names an element, that atom can be of another element from one member to the next, as the one that binds comes first. Outside metals each face has its own zero, its vacuum level, so a change of binding energy between faces includes that of their potentials, and spectra wouldn't show it as it stands. Members can differ in their site and coverage, and their own records have the known errors."], "members": [{"member": "bare GaAs(110)", "note": "2p3/2 of surface Ga bonded to 3 As, and to O of the species; its sort is unchecked against measurements", "r²SCAN": 0.02, "HSE06": 0.05, "PBEsol": 0.02}, {"member": "bare InP(110)", "note": "2p3/2 of surface P bonded to 3 In, and to O of the species; its sort is unchecked against measurements", "r²SCAN": 1.32, "HSE06": 1.29, "PBEsol": 1.21}], "agreement": {"margin": 0.1, "all methods": {"on_each_member's_sign": {"agree": 1, "disagree": 0, "too_close_to_tell": 1}, "on_each_pair's_order": {"agree": 1, "disagree": 0}}, "HSE06 against r²SCAN": {"on_each_member's_sign": {"agree": 1, "disagree": 0, "too_close_to_tell": 1}, "on_each_pair's_order": {"agree": 1, "disagree": 0}, "mean_difference": 0.0, "mean_absolute_difference_as_percent_of_the_mean_size": 4.5, "mean_absolute_difference_in_changes_between_members_as_percent_of_their_mean_size": 4.6}, "PBEsol against r²SCAN": {"on_each_member's_sign": {"agree": 1, "disagree": 0, "too_close_to_tell": 1}, "on_each_pair's_order": {"agree": 1, "disagree": 0}, "mean_difference": -0.055, "mean_absolute_difference_as_percent_of_the_mean_size": 8.2, "mean_absolute_difference_in_changes_between_members_as_percent_of_their_mean_size": 8.5}}}]}